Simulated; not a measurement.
{"formula": "Pd4Pt2Zn", "space_group": "C2/m", "property": "orbital make-up of the electronic states", "method": {"name": "r²SCAN, with Löwdin's projections of the states", "program": "our DFT code", "known_error": "In our tests on 61 crystals, our DFT code and VASP agreed within 0.05 eV on a centre and 1 point on a share nine times in ten, but another choice of orbitals often changes a share by 10 to 60% of itself, and typically moves a centre by 0.1 eV, or by 0.3 for an early metal's d and 0.7 for a metal's p."}, "notes": ["Our DFT code projects the states on free atoms' orbitals, made orthogonal by Löwdin's method, and our own script averages over energy, so counts and shares are approximate.", "A shell's centre is the mean energy of the middle 80% of its filled states, over all its element's atoms, and its marks are the means around their 10% and 90% points. Its count includes its share of the bonds, so a formally empty shell has one too.", "In our tests against measurement (in arXiv:1505.05245 and arXiv:2007.11150), r²SCAN put the d states of Zn and Cd 1.6 to 3.2 eV too high.", "Energies are from the Fermi level, and states are counted down to −12 eV, or −17 for Zn 3d. A shell may have gaps between its marks, so its centre is a mean and needn't be a level. Weight in a distant band can pull a mark far out, and the centre too.", "Densities of states are of both spins, and are converged to about 5%, except beside narrow peaks and in dips. Those at the Fermi level are averaged over about 0.1 eV, so beside a steep edge they take in its tail.", "The rest of the states lies in shells that aren't named, such as most elements' outer s, or in no orbital, as between the atoms. Most metals' empty p shells aren't projected on, so their neighbours' counts and shares take in part of that weight.", "These states are calculated without spin–orbit coupling, which would split Pt 5d."], "structure": {"cell": {"a": 8.675, "b": 3.876, "c": 6.219, "beta": 98.81}, "sites": [["Pd", "4i", 0.2863, 0, 0.8615], ["Pd", "4i", 0.4312, 0, 0.2829], ["Pt", "4i", 0.1433, 0, 0.4252], ["Zn", "2a", 0, 0, 0]], "relaxed_in": "r²SCAN", "starting_structure": "a guess, made by putting other elements into another crystal's structure, and relaxing or resizing it with learned potentials"}, "values": {"filled_shells": {"Pd 4d": {"electrons_per_atom": 9.3, "centre_eV": -2.66, "lower_mark_eV": -5.0, "upper_mark_eV": -0.6}, "Pt 5d": {"electrons_per_atom": 9.0, "centre_eV": -3.05, "lower_mark_eV": -5.3, "upper_mark_eV": -0.6}, "Zn 3d": {"electrons_per_atom": 10.0, "centre_eV": -6.95, "lower_mark_eV": -7.1, "upper_mark_eV": -6.2}}, "states_at_the_fermi_level_per_eV_per_atom": 1.13, "mean_states_per_eV_per_atom_in_ranges_from_the_fermi_level": {"−1.5 to 0 eV": 1.45, "−0.3 to 0 eV": 1.3, "0 to 0.3 eV": 0.78, "0 to 1.5 eV": 0.4}, "shares_at_the_fermi_level_percent": {"Pd 4d": 58, "Pt 5d": 34, "the rest": 8}, "states_at_the_fermi_level_per_eV_per_atom_of_its_element": {"Pd 4d": 1.14, "Pt 5d": 1.34, "Zn 3d": 0.013}}, "ground_state": {"method": "r²SCAN", "program": "our DFT code", "energy_above_hull_meV_per_atom": 9, "magnetic_order": "none"}, "notes_on_the_results": {"notes": ["Within 1.5 eV of the Fermi level the density of states, per eV and atom and averaged over about 0.1 eV, is highest (1.74) at the lower end of that range. Within 1.5 eV of the Fermi level it is lowest (0.24) at +0.70 eV."]}, "run_times": {"this_property": ["Our DFT code, r²SCAN single point with density of states (7 atoms, 600 k-points, 3,971-point k-mesh for the density of states): 42 s on 16 vCPUs (AMD EPYC)."]}}